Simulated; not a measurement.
{"formula": "PrGdOs2P2O2", "space_group": "P4mm", "property": "magnetic ground state among collinear orders", "method": {"name": "r²SCAN", "program": "our DFT code", "known_error": "On compounds whose moments are Gd's in our tests, it told rightly whether a magnet has a net moment or is an antiferromagnet in 74 of 88, and gave a net moment to 14 of the 68 antiferromagnets. Its competing phases and elements may have used any of our builds. Put on one zero, their energies agreed within 0.13 meV per atom in nine of ten, but about one magnetic run in fifty ended in another state."}, "notes": ["The moments are spins alone, and a site's is that within a sphere whose radius is about 0.4 of its atom's shortest bond.", "The values with spin–orbit coupling rest on a further run, with no atom moved and the spins started along c. All the others leave it out. That run, and the one without it on the same k-points, are VASP's in r²SCAN, since our DFT code can't add it with our PAW files that hold 4f electrons in the core. VASP's hold them there too.", "Pr is calculated as trivalent, with its 4f electrons held in the core, so their moment and levels are left out. Its PAW file is pslibrary's, regenerated with an added f projector that was set by agreement with VASP.", "The ground state's values with spin–orbit coupling are our DFT code's without it, plus the changes that VASP finds in r²SCAN, since our DFT code can't add it with our PAW files that hold 4f electrons in the core.", "r²SCAN can choose the wrong magnetic order in a metal."], "caution": "Some of these results are doubtful; see the notes after them.", "structure": {"cell": {"a": 4.02, "c": 8.216}, "sites": [["Pr", "1a", 0, 0, 0], ["Gd", "1b", 0.5, 0.5, 0.2814], ["Os", "2c", 0.5, 0, 0.6391], ["P", "1a", 0, 0, 0.4948], ["P", "1b", 0.5, 0.5, 0.7851], ["O", "2c", 0.5, 0, 0.1508]], "relaxed_in": "r²SCAN", "starting_structure": "a calculated one from the Open Quantum Materials Database"}, "values": {"magnetic_order_without_the_4f_moments_of_Pr": "antiferromagnetic", "kind_of_order_is_decided_in_this_method": false, "net_moment_without_the_4f_moments_of_Pr_μB_per_formula_unit": 0.0, "site_moments_without_the_4f_moments_of_Pr_μB": {"Gd": [6.85, -6.85]}, "with_spin_orbit": {"sizes_of_spin_moments_without_the_4f_moments_of_Pr_μB": {"Gd": 6.83}}, "without_it_on_the_same_k_points": {"sizes_of_spin_moments_without_the_4f_moments_of_Pr_μB": {"Gd": 6.85}}, "list_of_orders": [{"order": "the ground state's order (spins opposed in all of the Gd–Gd pairs at 4.01 Å and none at 8.23 Å)", "energy_meV_per_magnetic_atom": -1.8}, {"order": "spins opposed in all of the Gd–Gd pairs at 4.01 Å and all at 8.23 Å", "energy_meV_per_magnetic_atom": -1.7}, {"order": "spins opposed in half of the Gd–Gd pairs at 4.01 Å and none at 8.23 Å", "energy_meV_per_magnetic_atom": -0.7}, {"order": "spins opposed in half of the Gd–Gd pairs at 4.01 Å and all at 8.23 Å", "energy_meV_per_magnetic_atom": -0.7}, {"order": "parallel spins", "energy_meV_per_magnetic_atom": 0}]}, "ground_state": {"method": "r²SCAN", "program": "our DFT code", "energy_above_hull_meV_per_atom": 1}, "notes_on_the_results": {"notes": ["By their coarse meshes of k-points, the list's energies can be several meV off.", "The magnetic order is undecided, since the lowest states are too close to rank with confidence. One of them has a net moment of 7.0 μB per formula unit, and the values are for another. Spins are opposed in all of the Gd–Gd pairs at 4.02 Å and in none at 5.69 Å. The spins form alternating (110) layers, 2.8 Å apart.", "This is the lowest state found from six collinear starts. The list's distances and energies, per Gd, are from rougher runs with fewer k-points, on the structure relaxed from parallel spins. With the two compared states relaxed and with the full k-points, this state lies 1.8 meV per Gd below parallel spins. The list leaves out further states, from −0.1 up.", "The ground state's bands, in r²SCAN, touch or overlap only slightly, and that functional can close a real gap."]}}